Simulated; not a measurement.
{"formula": "NiTeSe2", "space_group": "P1", "property": "relaxed structure and formation energy", "method": {"name": "r²SCAN", "program": "our DFT code", "known_error": "On magnetic metals in our tests, it missed measured formation enthalpies by 0.08 eV per atom and volumes by 2% on average. Its competing phases and elements may have used any of our builds. Put on one zero, their energies agreed within 0.13 meV per atom in nine of ten, but about one magnetic run in fifty ended in another state."}, "notes": ["A learned potential took the relaxation's first steps, and DFT finished it. No distortion of lower symmetry was looked for, except any that an order of spins or orbitals brings, so the crystal may be unstable against one.", "The values with spin–orbit coupling rest on a further run, with no atom moved and the spins started along c. All the others leave it out.", "The hull is built from a list of measured and predicted phases of these elements, in the same method. Most of those were relaxed by a learned potential and then loosely by DFT, which in a few left the potential's cell as it was.", "In our tests the cohesive energies of 22 transition metals missed by 0.4 eV per atom on average, and a compound carries its elements' errors in proportion.", "A label such as Ni1 counts that element's sites, in the structure's order.", "The formation energy is relative to ferromagnetic fcc Ni, trigonal Te and trigonal Se.", "Our list of phases has no other structure of this formula, so none was compared.", "Without a U, r²SCAN can turn an insulating sulfide or selenide with moments into a metal, as r²SCAN did GaV₄S₈ in our tests, though most such metals had no gap in HSE06 either."], "caution": "Some of these results are doubtful; see the notes after them.", "structure": {"cell": {"a": 5.173, "b": 6.144, "c": 6.471, "alpha": 61.76, "beta": 86.61, "gamma": 87.8}, "sites": [["Ni", "1a", 0, 0, 0], ["Ni", "1a", 0.4857, 0.6568, 0.6842], ["Te", "1a", 0.7047, 0.0398, 0.6705], ["Te", "1a", 0.7864, 0.3745, 0.0126], ["Se", "1a", 0.1784, 0.638, 0.9865], ["Se", "1a", 0.3029, 0.9666, 0.2964], ["Se", "1a", 0.3008, 0.286, 0.6898], ["Se", "1a", 0.6722, 0.736, 0.2884]], "relaxed_in": "r²SCAN", "before_relaxation": {"source": "a calculated one from the Alexandria database", "space_group": "P1", "cell": {"a": 5.207, "b": 6.114, "c": 6.435, "alpha": 62.08, "beta": 85.77, "gamma": 88.34}, "sites": [["Ni", "1a", 0, 0, 0], ["Ni", "1a", 0.4869, 0.6538, 0.6833], ["Te", "1a", 0.7118, 0.0312, 0.6672], ["Te", "1a", 0.776, 0.3711, 0.0154], ["Se", "1a", 0.1795, 0.6355, 0.9888], ["Se", "1a", 0.299, 0.9738, 0.2966], ["Se", "1a", 0.3047, 0.2875, 0.6886], ["Se", "1a", 0.6637, 0.7323, 0.2836]]}}, "values": {"formation_energy_eV_per_atom": -0.143, "energy_above_hull_meV_per_atom": 101, "cohesive_energy_eV_per_atom": 3.14, "band_gap_eV": 0.0, "states_at_fermi_level_per_eV_per_atom": 0.26, "unenhanced_sommerfeld_coefficient_mJ_per_K2_per_mol_of_atoms": 0.62, "density_g_per_cm3": 6.32, "volume_Å3_per_atom": 22.61, "magnetic_order": "antiferromagnetic", "kind_of_order_is_decided_in_this_method": true, "net_moment_μB_per_formula_unit": 0.0, "formation_energy_with_spin_orbit_eV_per_atom": -0.142, "band_gap_with_spin_orbit_eV": 0.0, "states_at_fermi_level_with_spin_orbit_per_eV_per_atom": 0.27, "dimensions_of_bonding": 3, "is_polar": true, "nearest_neighbours_Å": {"Se–Se": 2.35, "Ni–Se": 2.41, "Ni–Te": 2.55}, "neighbours": {"Ni1": "4 Se at 2.41 to 2.48 Å and 2 Te at 2.55 and 2.61 Å [NiSe₄Te₂ octahedron, angles 85 to 95°]", "Ni2": "4 Se at 2.41 to 2.54 Å and 2 Te at 2.58 and 2.61 Å", "Te1 and Te2": "1 Se at 2.56 to 2.59 Å and 2 Ni at 2.55 to 2.61 Å", "Se1 and Se3": "2 Ni at 2.41 to 2.49 Å and 1 Te at 2.56 to 2.59 Å", "Se2 and Se4": "1 Se at 2.35 Å and 2 Ni at 2.44 to 2.54 Å"}, "lowest_mixture_of_other_formulas": [{"formula": "NiSe2", "space_group": "Pa-3", "share_of_atoms": 0.75, "formation_energy_eV_per_atom": -0.325, "structure_is_from": "the Materials Project"}, {"formula": "Te", "share_of_atoms": 0.25}], "energy_above_that_mixture_meV_per_atom": 101}, "repeats": [{"of": "relaxation and ground state", "report": ["VASP relaxed NiTeSe₂ again in r²SCAN, from our DFT code's structure and magnetic order, with VASP's own PAW files and energies of the elements. Our DFT code's values are in brackets.", "It has space group P1, with a = 5.168 Å (5.173 Å), b = 6.143 Å (6.144 Å), c = 6.474 Å (6.471 Å), α = 61.76° (61.76°), β = 86.59° (86.61°), γ = 87.73° (87.80°), and no atom shifted by more than 0.006 Å within the cell.", "Formation energy: −0.144 eV per atom (−0.143).", "Volume: 22.59 Å³ per atom (22.61).", "Gap: 0.00 eV (0.00).", "Largest site moment: 0.73 μB (0.71).", "The repeat ended in the magnetic order that it was started in.", "The repeat started only from the ground state's magnetic order, so it doesn't test which order is lowest."], "run_times": {"this_calculation": ["The learned potential PET-OMat, finite-difference Hessian to precondition DFT's relaxation (16 atoms): 8 s on 4 vCPUs (Intel Xeon)."]}}], "notes_on_the_results": {"notes": ["The states at the Fermi level are averaged over about 0.1 eV. Its bands overlap so little that this average may be what gives it most of them, so they and the Sommerfeld coefficient are only rough.", "Through its 4 Se, each Ni shares corners with 4 Ni (Ni–Se–Ni 123 to 142°). That count leaves out Te.", "Only some starts reach its moments, and DFT often gives such a metal moments that the real one lacks, so this one's may not be real.", "It has no gap, as the valence and conduction bands overlap, by at least 0.08 eV.", "With spin–orbit coupling it has no gap, as the valence and conduction bands overlap by at least 0.11 eV. Without it there is none, as they overlap by at least 0.08 eV. The two overlaps come from different k-points, so a change in them needn't all be the coupling's."]}, "run_times": {"relaxation_and_ground_state": ["The learned potential PET-OMat, first guess at the structure, which DFT may not use (8 atoms): 11 s on 4 vCPUs (AMD EPYC).", "Our DFT code, r²SCAN single point, 2 runs (8 atoms, 60 k-points, spin-polarised): 51 to 63 s each on 4 vCPUs (Intel Xeon).", "Our DFT code, r²SCAN single point, 19 runs: from 13 s (8 atoms, 288 k-points, light settings) to 3.6 min (16 atoms, 288 k-points, spin-polarised) on 16 vCPUs, summing to 18 min.", "Our DFT code, r²SCAN relaxation, 4 runs: from 36 s (8 atoms, 240 k-points, 7 steps) to 2.6 min (16 atoms, 120 k-points, spin-polarised, 6 steps) on 16 vCPUs (Intel Xeon), summing to 7.2 min.", "Our DFT code, r²SCAN single point with band energies, 3 runs (16 atoms, 288 k-points, spin-polarised): from 81 s (bands at 97 k-points) to 2.4 min (bands at 30 k-points) on 16 vCPUs, summing to 5.6 min.", "Our DFT code, r²SCAN single point with density of states (16 atoms, 60 k-points, 480-point k-mesh for the density of states, spin-polarised): 3.2 min on 16 vCPUs (Intel Xeon).", "Our DFT code, r²SCAN+SOC single point with density of states (16 atoms, 60 k-points, 480-point k-mesh for the density of states): 2.5 min on 16 vCPUs (AMD EPYC).", "Our DFT code, r²SCAN+SOC single point with band energies (16 atoms, 60 k-points, bands at 15 k-points): 3.2 min on 16 vCPUs (Intel Xeon).", "Together these used 11 vCPU-hours."]}}